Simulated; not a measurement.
{"formula": "VPd14Sn", "space_group": "P4/mmm", "property": "magnetocrystalline anisotropy and orbital moments", "method": {"name": "r²SCAN with spin–orbit coupling, in the projected form, by second variation, summed by tetrahedra", "program": "dft", "known_error": "On 20 ferromagnetic metals in our tests, given their measured structures and orders, it had the measured easy direction for 16 and the anisotropy constant within a factor of two for 10, but another order can reverse its sign. r²SCAN has no unique form for spins that can tilt. On 60 random magnets with small cells, in the DFT code but with smearing, older PAW data and coarser k-meshes, the spin–orbit part in its multicollinear form, which we trust less, differed from the projected form's by a median of 21%, and had the other sign for 6. In the projected form, second variation came within 10% of self-consistent runs for 56 of the 58 of those that had both."}, "notes": ["The anisotropy is for 0 K, and includes the dipolar energy. We haven't tested the orbital moments against measurements.", "An element's sites are numbered as they come in the structure.", "The remaining notes are on the crystal's structure and ground state.", "r²SCAN can give a metal moments that are too large, or that the real one lacks, and can choose the wrong order."], "structure": {"cell": {"a": 5.561, "c": 7.805}, "sites": [["V", "1a", 0, 0, 0], ["Pd", "1b", 0, 0, 0.5], ["Pd", "1d", 0.5, 0.5, 0.5], ["Pd", "2e", 0, 0.5, 0.5], ["Pd", "2f", 0, 0.5, 0], ["Pd", "8r", 0.2464, 0.2464, 0.2462], ["Sn", "1c", 0.5, 0.5, 0]], "relaxed_in": "r²SCAN", "starting_structure": "a calculated one from the Alexandria database"}, "values": {"anisotropy_constant_MJ_per_m3": 0.016, "anisotropy_energy_meV_per_magnetic_atom": 0.025, "easy_axis": "c", "direction_is_clear_of_the_k_point_error": false, "orbital_moments_μB": {"spins along c": {"V": 0.006, "Pd1": 0.011, "Pd2": 0.013, "Pd3": 0.018, "Pd4": 0.016, "Pd5": 0.014}, "spins along a": {"V": 0.02, "Pd1": 0.009, "Pd2": 0.014, "Pd3": 0.016, "Pd4": 0.014, "Pd5": 0.013}}}, "ground_state": {"method": "r²SCAN", "program": "dft", "energy_above_hull_meV_per_atom": 31, "magnetic_order": "ferromagnetic"}, "notes_on_the_results": {"notes": ["Spin–orbit coupling is added to the collinear state by second variation. In r²SCAN the spin moments within atomic spheres are V 1.71, Pd1 0.05, Pd2 −0.13, Pd3 −0.13, Pd4 −0.09, Pd5 −0.08 μB.", "The easy axis comes out as c. Spins at right angles to it, along a, cost 0.025 meV per magnetic atom more, so K = 0.0163 MJ/m³, to within about 0.0386 from the k-points and how they are summed. K is too near its error, so which direction is easier isn't settled.", "In meV per magnetic atom, the energy along a less that along c is made of −0.089 from spin–orbit coupling in second variation with smearing, +0.116 from removing the smearing and −0.003 from the dipolar fields between the atoms (without a sample's shape). Half the change in each element's spin–orbit energy is V +0.042, Pd −0.139, Sn +0.016. That splits what two elements cause together equally between them, and would add up to the first part if second order were exact. The shares leave out what removing the smearing adds, so they are at best a rough guide to which element causes the anisotropy.", "Orbital moments are means over a site's atoms, projected on orthogonalised (Löwdin) atomic orbitals, in second variation, and positive where parallel to the atom's spin.", "The dipolar part is summed over the spin density of the run without spin–orbit coupling. It leaves out each atom's field on itself, taking an atom to be all the points that lie nearest to it.", "In its projected form, r²SCAN sees the spin density only along the direction that is being tested, so a tilt of the spins away from that direction has no exchange field.", "The finest k-mesh has 1,960 points. The directions' energies are summed on it by tetrahedra, which have no smearing but converge more slowly with the k-mesh. The density, the spin and orbital moments and the elements' shares have a Gaussian smearing of 0.1 eV. The PAW data and the cutoff, of 429 eV, are the defaults of the DFT code."]}, "run_times": {"this_property": ["r²SCAN single point (16 atoms, 245 k-points, spin-polarised): 31 s on 8 vCPUs (Intel Xeon).", "NumPy and SciPy, dipolar sum over the spin density: 6 s on 8 vCPUs (Intel Xeon).", "r²SCAN single point with force-theorem magnetic anisotropy, continued from the converged state (16 atoms, 245 k-points, 1,960-point k-mesh for the non-self-consistent bands, spin-polarised): 5.7 min on 8 vCPUs (Intel Xeon).", "Together these used 50 vCPU-minutes."]}}